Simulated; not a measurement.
{"formula": "SrCaCuSi3", "space_group": "Fmmm", "property": "surface energy and work function", "of": {"face": "(1 1 1)", "termination": "CuSi, with SrCa at 0.48 Å beneath it as cut"}, "method": {"name": "r²SCAN on a slab", "program": "dft", "known_error": "In our r²SCAN tests, work functions were 0.2 eV too low on average and up to 0.7 (37 faces of 16 crystals), and five elements' mean surface energies within 21% of measurement; compounds' are untested."}, "notes": ["The surface stress is rough: in our test on one face of a metal, it went from 0.8 to 1.9 N/m with the mesh and the thickness.", "The slab is bare and stoichiometric. A learned potential (PET-OMat) chose its cut and starting positions, from which r²SCAN relaxed it. A reconstruction may have been missed, and no other thickness was tried."], "caution": "Some of these results are doubtful; see the notes after them.", "structure": {"cell": {"a": 8.13, "b": 9.037, "c": 14.002}, "sites": [["Sr", "8h", 0, 0.2467, 0], ["Ca", "8f", 0.25, 0.25, 0.25], ["Cu", "8i", 0, 0, 0.3329], ["Si", "8i", 0, 0, 0.17], ["Si", "16n", 0.2474, 0, 0.4147]], "relaxed_in": "r²SCAN", "starting_structure": "a calculated one from the Open Quantum Materials Database", "slab": {"atoms": 24, "thickness_A": 11.1, "surface_cell": {"a": 6.08, "b": 8.1, "gamma": 109.6}}}, "values": {"surface_energy_J_per_m2": 0.97, "work_function_eV": 3.28, "tensile_surface_stress_averaged_over_directions_N_per_m": 0.1, "outer_atoms_move_out_from_slab_middle_A": {"Cu": -0.37, "Si": 0.03}}, "ground_state": {"method": "r²SCAN", "program": "dft", "energy_above_hull_meV_per_atom": 4, "magnetic_order": "none"}, "notes_on_the_results": {"notes": ["Those differ slightly, which adds to the error of any difference between the runs, and can by itself fail a check.", "The cut breaks 8.6 Ca–Si (3.23 to 3.24 Å), 8.6 Sr–Si (3.27 Å), 4.3 Ca–Cu (3.25 Å), 4.3 Cu–Si (2.31 Å) and 4.3 Sr–Cu (3.27 Å) bonds per nm², for the two new faces together.", "Another cut of this face gives 1.07 J/m²."]}, "run_times": {"this_property": ["The learned potential PET-OMat, first guess at the structure, which DFT may not use (12 atoms): 8 s on 4 vCPUs (AMD EPYC).", "The learned potential PET-OMat, screening and relaxations of candidate slabs, 3 runs (at most 112 atoms): from 30 s (1 face) to 2.8 min (13 faces) on 16 vCPUs, summing to 4.3 min.", "r²SCAN relaxation in a fixed cell, 6 runs (cell with vacuum): from 29 s (24 atoms, 30 k-points, 6 steps) to 77 s (24 atoms, 30 k-points, 7 steps) on 16 vCPUs, summing to 4.4 min.", "r²SCAN single point, 9 runs: from 19 s (24 atoms, 63 k-points, cell with vacuum) to 85 s (24 atoms, 420 k-points) on 16 vCPUs, summing to 7.6 min.", "r²SCAN single point (36 atoms, 49 k-points, cell with vacuum): 2.4 min on 16 vCPUs (Intel Xeon).", "Together these used 5.0 vCPU-hours.", "These runs were for 6 cuts of its faces together."]}}